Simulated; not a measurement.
{"property": "capture of carriers at a defect's level", "host": "wurtzite GaN", "formula": "GaN", "space_group": "P6_3mc", "defect": "Cd on a site of Ga next to P on a site of N", "symbol": "Cd_Ga–P_N", "level": "(0/-1)", "series": ["Capture at the levels of Cd_Ga–P_N in wurtzite GaN", "Capture at the (0/-1) level of Cd_Ga in wurtzite GaN, alone and with a neighbouring defect", "Capture at the (0/-1) level of P_N in wurtzite GaN, alone and with a neighbouring defect"], "method": "Every value is calculated by DFT, and not measured, in our plane-wave PAW DFT code. Each is under its method's name: the screened hybrid HSE06; DD-r²SCAN, which is r²SCAN with a share of 1/ε∞ = 0.184 of unscreened exact exchange; the middle-range hybrid HISS; or plain r²SCAN, whose gap is too narrow. The cell has 156 sites, on r²SCAN's lattice, with one mean-value k-point and smooth cutoffs centred on 480 eV (HSE06 and HISS) and 510 eV (DD-r²SCAN and r²SCAN). Each charge's start came from a search of many sites, shapes and spins in r²SCAN and HSE06, on an earlier build. HSE06 relaxed those starts. To find two states that a downhill path joins, one charge's structure is then given the other charge and relaxed. Each method relaxed both states at those spins, and followed each along the line through the minima, with closed shells kept unpolarised. Lower electronic states were searched for at both minima's structures, and not at the other points. The points take a looser SCF tolerance than the default, which moved a test's energy by under 0.2 meV. Where the carrier leaves its orbital on the defect, the difference of the two curves is extended as a straight line. Levels have Kumagai and Oba's correction (Phys. Rev. B 89, 195205), and count from that method's own band edges. The ions beyond the cell are added, as a second vibration that a point charge displaces, to the relaxation energies, Huang–Rhys factors, light, barriers and cross-sections. Cross-sections follow Alkauskas, Yan and Van de Walle (Phys. Rev. B 90, 075202), on each method's anharmonic curves. All take HSE06's electron–phonon coupling with the bands within 26 meV of the edge, uncorrected for the cell's charge, and a point charge's Sommerfeld factor at HSE06's harmonic mean mass. That analysis is by our own code. There is no spin–orbit coupling, dispersion term, vibrational entropy or narrowing of the gap by vibrations.", "lab_check": {"result": "This kind missed most of the marks that were set before it was compared with measurements. Only its levels passed. The figures are HSE06's, mostly for Si, Ge and GaN, and no gate oxide or silicon nitride was checked.", "levels": "Passed in HSE06 and DD-r²SCAN, and missed in the other two. 55 of 57 were found, and missed by 0.13 eV on average (10% of the gap), and by up to 0.67. DD-r²SCAN's missed by 0.13, HISS's by 0.18 and r²SCAN's by 0.28. Differences within a host missed by 0.14 eV, which is 90% of their mean size, though those over 0.2 eV had the right sign in 93% of pairs. The only three in oxides (Ga₂O₃ and ZnO) were all about 0.4 eV too shallow (34 to 71% of their depth). HSE06's gaps of GaN and AlN are 8% too narrow, and the other hybrids' 5 to 16% too wide. Oxides' gaps may be further off.", "relaxation_energies": "Missed. 20 were too large by 0.17 eV on average (53% of the measured mean), as an offset and not a factor, and the other hybrids' were larger still. In GaN about 0.07 eV of that comes from how the measured ones are defined. Changes within a host were good to 28%, and those over 0.1 eV had the right sign in 96% of pairs. Ten phonon energies were 37% too low, largely as they leave out the ions beyond the cell.", "light": "Missed. All 16 energies were too low, by 0.45 eV on average (17%; DD-r²SCAN's missed by 12% and HISS's by 11%) and by up to 1.3 in ZnO, though changes over 0.2 eV within a host all had the right sign. Ten widths in GaN were within 11% on average, but their order was unreliable.", "cross_sections": "Missed badly. 30 of 44 got a value. The 16 that release under three times their relaxation energy were off by a median factor of 10, and by up to 10⁵. The other 14 were off by a median factor of about 6,000, and by up to 10¹⁰ or more, nearly all too low, as were all 7 at attractive centres.", "barriers": "Missed. The cross-sections' own had a value for only 11, which missed by 0.02 eV on average, or as much as their size. Of the 16 classical barriers on the curves, 8 were under 0.1 eV, and the rest were 0.12 to 2.3 eV. So a high barrier or a small cross-section here doesn't show that the real capture is slow."}, "known_error": "A random sample, of 69 levels of 25 defects, was repeated in HSE06 in a cell about twice as large, at one k-point. In gaps over 2 eV the levels moved by 0.3% of the gap on average, the relaxation energies by 1.5% of their mean and the barriers by 5% of theirs. In narrower gaps those were 1.3%, 7% and 27%, the last mostly in a few cases. Cross-sections typically moved under twofold, but at worst by over 10⁵ (in Ge). By the later, fuller set of those repeats, about one in nine distances between the minima, and one in seven Huang–Rhys factors, moved by 10% or more. Searching 26 crossings in all coordinates changed their barriers by about 20% of their mean, and lowered 5 by over 0.1 eV. In a small cell, VASP's HSE06 repeated 172 sums of the two relaxation energies to 0.3% of their mean in the wider gaps, and to 0.5% in the narrower. In one more it ended in another electronic state, and was 55% higher. A barrier that rests on an extended curve is rough. Searching 61 defects again, with three times the random moves, found a lower state at 7 of their 183 stable charges (4%).", "definitions": "Q is the mass-weighted distance along the straight line from the higher charge's minimum (x = 0) to the lower's (x = 1). A charge's relaxation energy is its energy at the other's structure above its own minimum. Its phonon energy is from the cell's curvature along Q about that minimum, and its Huang–Rhys factor counts the phonons in its relaxation. A barrier on the curves is the least classical energy at which the two states meet, with the carrier at its band's edge. Tunnelling or a crossing off the line can make a real activation energy far lower, and a repulsive centre's field adds to it. Marcus's is (released − λ)²/4λ, for the mean relaxation energy λ, where the two are within twofold. A capture is inverted if it releases more than the final charge's relaxation energy. Light's energies are vertical ones, between the level and that band's edge. They're given where they lie in the gap and both charges keep the carrier on the defect, and don't show that it glows. A width is at half height, for a Gaussian. It takes one vibration along the line for all those in the cell, and so is narrower than they would give wherever soft and stiff ones both take part. A cross-section is for direct capture by many phonons alone, into one final structure, and is the coefficient over √(3kT/m), with the density-of-states mass. It leaves out capture through excited or hydrogen-like states, other vibrations, Auger capture and light, so a real one can be far larger. The carrier is taken to be in its band, though many oxides trap holes by themselves. A host's atom between the sites, with an empty site beside it, has sometimes just swung aside by about 1 Å, with its bonds whole. A small v is a vacancy.", "notes_with_values_in_HSE06_unless_they_name_another_method": ["Some of these results are doubtful; see the notes after them."], "band_gap_eV": {"HSE06": 3.21, "DD-r²SCAN": 3.69, "HISS": 4.06, "r²SCAN": 2.36}, "level_above_valence_band_eV": {"HSE06": 1.29, "DD-r²SCAN": 1.51, "HISS": 1.58, "r²SCAN": 0.88}, "distance_between_the_minima_u½Å": {"HSE06": 1.31, "DD-r²SCAN": 1.32, "HISS": 1.37, "r²SCAN": 1.21}, "longest_move_of_an_atom_Å": {"HSE06": 0.06, "DD-r²SCAN": 0.06, "HISS": 0.07, "r²SCAN": 0.06}, "part_of_each_relaxation_energy_from_ions_beyond_the_cell_eV": 0.14, "states": [{"charge": 0, "net_spin_μB": 1, "structure_in_HSE06": "One Cd lies 0.38 Å from a 4-fold site of Ga, with 3 N at 2.13 Å and 1 P at 2.42 Å. One P lies on a 4-fold site of N, with 3 Ga at 2.22 to 2.23 Å and 1 Cd at 2.42 Å. Those two atoms are 2.42 Å apart.", "relaxation_energy_eV": {"HSE06": 0.39, "DD-r²SCAN": 0.4, "HISS": 0.44, "r²SCAN": 0.34}, "phonon_energy_meV": {"HSE06": 35, "DD-r²SCAN": 35, "HISS": 36, "r²SCAN": 34}, "Huang_Rhys_factor": {"HSE06": 8.7, "DD-r²SCAN": 8.9, "HISS": 9.8, "r²SCAN": 7.4}}, {"charge": -1, "net_spin_μB": 0, "structure_in_HSE06": "One Cd lies 0.35 Å from a 4-fold site of Ga, with 3 N at 2.16 Å and 1 P at 2.35 Å. One P lies on a 4-fold site of N, with 3 Ga at 2.18 to 2.19 Å and 1 Cd at 2.35 Å. Those two atoms are 2.35 Å apart.", "relaxation_energy_eV": {"HSE06": 0.41, "DD-r²SCAN": 0.42, "HISS": 0.47, "r²SCAN": 0.36}, "phonon_energy_meV": {"HSE06": 36, "DD-r²SCAN": 37, "HISS": 39, "r²SCAN": 35}, "Huang_Rhys_factor": {"HSE06": 8.9, "DD-r²SCAN": 9.1, "HISS": 10.0, "r²SCAN": 7.7}}], "electron_capture": {"reaction": "Cd_Ga–P_N(0) + e⁻ → Cd_Ga–P_N(-1)", "centre": "neutral", "energy_released_eV": {"HSE06": 1.92, "DD-r²SCAN": 2.18, "HISS": 2.48, "r²SCAN": 1.48}, "Marcus's_barrier_eV": {"HSE06": 1.45, "DD-r²SCAN": 1.89, "HISS": 2.25, "r²SCAN": 0.92}, "emitted_light_eV": {"HSE06": 1.51, "DD-r²SCAN": 1.75, "HISS": 2.01, "r²SCAN": 1.12}, "its_width_at_0_K_eV": {"HSE06": 0.36, "DD-r²SCAN": 0.36, "HISS": 0.38, "r²SCAN": 0.34}, "absorbed_light_that_frees_the_carrier_eV": {"HSE06": 2.31, "DD-r²SCAN": 2.58, "HISS": 2.92, "r²SCAN": 1.82}, "doubts_on_the_cross_section": "In HSE06 the capture releases over three times its relaxation energy, where one vibration gives far too little, and other routes usually take over.", "direct_multiphonon_cross_section_at_300_K_cm²": {"HSE06": "under 1e-24", "DD-r²SCAN": "under 1e-24", "HISS": "under 1e-24", "r²SCAN": 3.3e-22}, "in_HSE06": {"coupling_eV_per_u½Å": 0.0077, "coupling_taken_at": "Cd_Ga–P_N(-1)", "Sommerfeld_factor_at_300_K": 1.0}}, "hole_capture": {"reaction": "Cd_Ga–P_N(-1) + h⁺ → Cd_Ga–P_N(0)", "centre": "attractive", "energy_released_eV": {"HSE06": 1.29, "DD-r²SCAN": 1.51, "HISS": 1.58, "r²SCAN": 0.88}, "Marcus's_barrier_eV": {"HSE06": 0.5, "DD-r²SCAN": 0.74, "HISS": 0.69, "r²SCAN": 0.21}, "emitted_light_eV": {"HSE06": 0.9, "DD-r²SCAN": 1.11, "HISS": 1.13, "r²SCAN": 0.55}, "its_width_at_0_K_eV": {"HSE06": 0.34, "DD-r²SCAN": 0.35, "HISS": 0.36, "r²SCAN": 0.33}, "absorbed_light_that_frees_the_carrier_eV": {"HSE06": 1.7, "DD-r²SCAN": 1.94, "HISS": 2.05, "r²SCAN": 1.24}, "doubts_on_the_cross_section": "In HSE06 the capture releases over three times its relaxation energy, where one vibration gives far too little, and other routes usually take over. An attractive centre often captures much faster through its hydrogen-like states.", "direct_multiphonon_cross_section_at_300_K_cm²": {"HSE06": 7.8e-18, "DD-r²SCAN": 1.5e-19, "HISS": 2e-19, "r²SCAN": 1.2e-15}, "its_range_among_the_hybrids_in_decades": 1.7, "in_HSE06": {"coupling_eV_per_u½Å": 0.033, "coupling_taken_at": "Cd_Ga–P_N(0)", "Sommerfeld_factor_at_300_K": 12.0, "coefficient_at_300_K_cm³_per_s": 7.8e-11, "cross_section_cm²": {"150 K": 5.9e-18, "450 K": 1.6e-17}, "its_activation_energy_near_300_K_eV": 0.03}}, "agreement_between_methods": {"the_level_lies": {"in the gap's lower half": "HSE06, DD-r²SCAN, HISS and r²SCAN"}, "the_lower_barrier_on_the_curves_is": {"the hole's": "HSE06, DD-r²SCAN, HISS and r²SCAN"}, "the_electron's_capture_is": {"inverted": "HSE06, DD-r²SCAN, HISS and r²SCAN"}, "the_hole's_capture_is": {"inverted": "HSE06, DD-r²SCAN, HISS and r²SCAN"}, "range_of_λ_among_the_hybrids_as_percent_of_its_mean": 13}, "atoms_in_HSE06": {"orbital_that_takes_the_carrier": "By Löwdin's projections at x = 0.5 and one k-point, which can make like atoms differ, it has 51% on P1 (mostly p), 6% on N3 (mostly p), 6% on N1 (mostly p), 6% on N2 (mostly p) and 6% on Cd1 (mostly d), and 3% on the half of the atoms that is furthest from the defect.", "bonds_and_near_distances_that_change_most_Å_from_0_to_-1": ["Cd1–P1 2.416 → 2.352", "Ga2–P1 2.219 → 2.181", "Ga3–P1 2.231 → 2.193", "Ga1–P1 2.219 → 2.182", "N2–Cd1 2.127 → 2.162", "N1–Cd1 2.125 → 2.159"], "columns": "atom | place at x = 0, in Å from the defect's middle | move to x = 1, in Å | moments at x = 0 and 1, in μB | Bader charges likewise", "nearest_atoms": ["Cd1 | -0.99 0.56 0.41 | 0.03 -0.02 -0.01 | 0.12 0.00 | 0.91 0.87", "P1 | 0.99 -0.56 -0.41 | -0.02 0.01 0.02 | 0.42 0.00 | -0.84 -1.11", "N1 | -2.49 -0.66 -0.46 | -0.04 0.01 0.00 | 0.06 0.00 | -1.62 -1.65", "N2 | -0.66 2.48 -0.46 | -0.03 0.03 0.00 | 0.06 0.00 | -1.62 -1.65", "N3 | -0.67 0.38 2.50 | -0.03 0.02 0.04 | 0.06 0.00 | -1.62 -1.66", "Ga1 | 0.88 -2.63 0.40 | 0.04 0.03 -0.03 | 0.02 0.00 | 1.53 1.50", "Ga2 | 2.72 0.55 0.41 | -0.01 -0.05 -0.03 | 0.02 0.00 | 1.53 1.50", "Ga3 | 0.89 -0.51 -2.63 | 0.03 -0.01 0.06 | 0.02 0.00 | 1.54 1.51"]}, "curves_in_HSE06": {"columns": "x | Q in u½Å | the cell's energy in eV above its own minimum, of Cd_Ga–P_N(0) | of Cd_Ga–P_N(-1). Brackets mark a point that the curve leaves out, as one charge's electrons are changing their state there or before it, and a dash one that wasn't obtained.", "points": ["-3.29 | -4.31 | 2.595 | 4.645", "-2.41 | -3.15 | 1.397 | 2.981", "-1.57 | -2.06 | 0.598 | 1.723", "-0.76 | -0.99 | 0.139 | 0.815", "0.00 | 0.00 | 0.000 | 0.268", "0.25 | 0.33 | 0.015 | 0.151", "0.50 | 0.66 | 0.061 | 0.067", "0.75 | 0.98 | 0.138 | 0.017", "1.00 | 1.31 | 0.245 | 0.000", "1.72 | 2.25 | 0.725 | 0.142", "2.48 | 3.25 | 1.493 | 0.603", "3.25 | 4.26 | (2.456) | 1.403", "4.05 | 5.31 | – | 2.603"]}, "host_crystal": {"primitive_cell_Å": ["3.1839 0.0000 0.0000", "-1.5920 2.7574 0.0000", "0.0000 0.0000 5.1846"], "supercell_matrix": [[3, -1, 1], [-2, -3, 2], [1, -2, -2]], "nearest_image_Å": 12.6, "means_over_directions_in_r²SCAN": {"optical_permittivity": 5.43, "static_permittivity": 9.95, "mean_longitudinal_optical_phonon_meV": 91}, "masses_of_one_band_and_valley_in_HSE06": {"electron": {"density_of_states": 0.2, "harmonic_mean": 0.2}, "hole": {"density_of_states": 1.4, "harmonic_mean": 0.51}}}, "notes_on_the_results": {"notes_with_values_in_HSE06_unless_they_name_another_method": ["In the search for starts this pair at -1 lay above its separated parts at every Fermi level, so there it isn't bound, and would last only while they can't move."]}, "run_times": ["HSE06 relaxation and search for lower electronic states in our DFT code, 3 runs (156 atoms): 21 to 25 s each on one H100.", "HSE06 in our DFT code: both charges' relaxations, the points of both curves, and the searches for lower electronic states (156 atoms): 170 s on one H100.", "HSE06 relaxation of the perfect supercell, and band edges in the primitive cell, in our DFT code (156 atoms): 19 s on one H200.", "HSE06 electron–phonon couplings with the band edges in our DFT code (156 atoms): 118 s on one H100.", "DD-r²SCAN in our DFT code: both charges' relaxations, the points of both curves, and the searches for lower electronic states (156 atoms): 196 s on one H100.", "DD-r²SCAN relaxation of the perfect supercell, and band edges in the primitive cell, in our DFT code (156 atoms): 17 s on one H200.", "HISS in our DFT code: both charges' relaxations, the points of both curves, and the searches for lower electronic states (156 atoms): 257 s on one H100.", "HISS relaxation of the perfect supercell, and band edges in the primitive cell, in our DFT code (156 atoms): 28 s on one H200.", "r²SCAN in our DFT code: both charges' relaxations, the points of both curves, and the searches for lower electronic states (156 atoms): 760 s on 32 vCPUs (AMD EPYC 9755).", "r²SCAN relaxation of the perfect supercell, and band edges in the primitive cell, in our DFT code (156 atoms): 12 s on one H200."]}